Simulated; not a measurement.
{"formula": "PbTe", "space_group": "Fm-3m", "property": "the elastic constants, and the bulk, shear and Young's moduli", "method": {"name": "small strains, starting from the crystal as relaxed in r²SCAN+rVV10", "program": "our DFT code", "run_in": "r²SCAN+rVV10", "as_run": ["Our DFT code strained the relaxed crystal, in r²SCAN+rVV10."], "in_general": "The cell is strained slightly along each independent direction, its atoms are relaxed, and the elastic constants are read from the stresses, in the ground state's own method and magnetic order. The moduli are Hill's means for a dense polycrystal at 0 K. They say how a perfect crystal gives at first, and nothing of when it yields or breaks. Our DFT code, VASP or ABINIT gives the forces and stresses, and our own scripts fit the constants to them. Outside our DFT code they also relax the atoms, and they correct VASP's stress for its cutoff."}, "notes": ["Our DFT code strained the relaxed crystal, in r²SCAN+rVV10."], "caution": "Some of these results are doubtful; see the notes after them.", "structure": {"cell": {"a": 6.492}, "sites": [["Pb", "4a", 0, 0, 0], ["Te", "4b", 0.5, 0.5, 0.5]], "relaxed_in": "r²SCAN+rVV10", "starting_structure": "a measured one from the Crystallography Open Database"}, "values": {"bulk_modulus_in_GPa": 45, "shear_modulus_in_GPa": 28, "Young's_modulus_in_GPa": 69}, "notes_on_the_results": {"notes": ["Elastic constants in GPa (atoms relaxed under strains of about 1%): C₁₁ = 125, C₁₂ = 4.7, C₄₄ = 15.3.", "A polycrystal, by Hill's mean: bulk modulus 44.7 GPa, shear modulus 27.5 GPa, Young's modulus 68.5 GPa, Poisson's ratio 0.24. The crystal is so anisotropic that the mean is only a rough guide, since Reuss's and Voigt's bounds put the shear modulus between 21.8 and 33.2 GPa."]}, "run_times": {"this_calculation": ["Our DFT code, r²SCAN+rVV10 relaxation in a fixed cell for the elastic constants, 2 runs (2 atoms, 7×7×7 k-mesh, 1 step): 8 to 39 s each on 4 vCPUs (Intel Xeon)."]}}